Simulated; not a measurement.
{"formula": "MgMoPt2", "space_group": "P4/mmm", "property": "Bader charges", "method": {"name": "r²SCAN, with Bader's analysis of the density", "program": "our DFT code", "known_error": "In our tests on over 100 crystals, our DFT code's and VASP's mean charges of an element differed by 0.01 e in the median, and by about 0.3 e at most, in perchlorates, where our DFT code's match a calculation with all the electrons."}, "notes": ["A Bader charge is not an oxidation state: in a salt it's usually smaller, and in an alloy it also counts how the atoms share the space.", "Our own script averages the atoms' charges, and gives any maximum of the density on a bond between two like atoms of a non-metal or metalloid to those atoms.", "Electrons between the atoms, as in an electride, count as an atom's unless the density has a maximum there.", "The values leave out spin–orbit coupling."], "structure": {"cell": {"a": 2.796, "c": 7.843}, "sites": [["Mg", "1a", 0, 0, 0], ["Mo", "1b", 0, 0, 0.5], ["Pt", "2h", 0.5, 0.5, 0.2542]], "relaxed_in": "r²SCAN", "starting_structure": "a calculated one from the Alexandria database"}, "values": {"mean_charges_e": {"Mg": 1.59, "Mo": 0.91, "Pt": -1.25}, "mean_basin_volumes_Å3": {"Mg": 5.3, "Mo": 13.0, "Pt": 21.5}}, "ground_state": {"method": "r²SCAN", "program": "our DFT code", "energy_above_hull_meV_per_atom": 65, "magnetic_order": "none"}, "run_times": {"this_property": ["Our DFT code, r²SCAN single point with Bader charges (4 atoms, 3,468 k-points): 20 s on 4 vCPUs (AMD EPYC)."]}}